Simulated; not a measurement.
{"formula": "Nb2Fe3Ga", "space_group": "P6_3/mmc", "property": "relaxed structure and formation energy", "method": {"name": "r²SCAN", "program": "dft", "known_error": "On magnetic metals in our tests, it missed measured formation enthalpies by 0.08 eV per atom and volumes by 2% on average. Its competing phases and elements may have used any of our builds. Put on one zero, their energies agreed within 0.13 meV per atom in nine of ten, but about one magnetic run in fifty ended in another state."}, "notes": ["A learned potential took the relaxation's first steps, and DFT finished it. No distortion of lower symmetry was looked for, except any that an order of spins or orbitals brings, so the crystal may be unstable against one.", "The hull is built from a list of measured and predicted phases of these elements, in the same method. Most of those were relaxed by a learned potential and then loosely by DFT, which in a few left the potential's cell as it was.", "In our tests the cohesive energies of 22 transition metals missed by 0.4 eV per atom on average, and a compound carries its elements' errors in proportion.", "The states at the Fermi level are averaged over about 0.1 eV.", "The formation energy is relative to bcc Nb, ferromagnetic bcc Fe and α-Ga.", "Our list of phases has no other structure of this formula, so none was compared.", "r²SCAN puts the magnetic metals Cr, Fe and Co too low in energy beside many of their compounds, so one that has been made can seem unstable, most of all where that element is among its competing phases. In our tests, the formation energies of CoSb, Co₂P, Zr₂Co, HfCo₂, FeGe, FeSi and Cr₃Si lay about 0.1 to 0.2 eV per atom above measured ones, but those of Pt's alloys with Cr or Fe (CrPt₃, FePt, FePt₃ and Fe₃Pt) lay about as far below.", "r²SCAN can give a metal moments that are too large, or that the real one lacks, and can choose the wrong order."], "structure": {"cell": {"a": 4.866, "c": 8.13}, "sites": [["Nb", "4f", "1/3", "2/3", 0.0634], ["Fe", "6h", 0.8286, 0.6572, 0.25], ["Ga", "2a", 0, 0, 0]], "relaxed_in": "r²SCAN", "before_relaxation": {"source": "a calculated one, made by putting other elements into a structure from the Materials Project or the Crystallography Open Database and relaxing it with the learned potential PET-OMat", "space_group": "P6_3/mmc", "cell": {"a": 4.864, "c": 8.032}, "sites": [["Nb", "4f", "1/3", "2/3", 0.0658], ["Fe", "6h", 0.8266, 0.6532, 0.25], ["Ga", "2a", 0, 0, 0]]}}, "values": {"formation_energy_eV_per_atom": -0.19, "energy_above_hull_meV_per_atom": 7, "cohesive_energy_eV_per_atom": 5.14, "band_gap_eV": 0.0, "states_at_fermi_level_per_eV_per_atom": 0.98, "unenhanced_sommerfeld_coefficient_mJ_per_K2_per_mol_of_atoms": 2.31, "density_g_per_cm3": 8.43, "volume_Å3_per_atom": 13.9, "magnetic_order": "antiferromagnetic", "kind_of_order_is_decided_in_this_method": true, "net_moment_μB_per_formula_unit": 0.0, "dimensions_of_bonding": 3, "is_polar": false, "nearest_neighbours_Å": {"Fe–Fe": 2.36, "Fe–Ga": 2.49, "Nb–Ga": 2.86}, "neighbours": {"Nb": "3 Ga at 2.86 Å, 9 Fe (6 at 2.87 and 3 at 2.89 Å) and 4 Nb (3 at 2.99 and 1 at 3.03 Å)", "Fe": "4 Fe (2 at 2.36 and 2 at 2.50 Å), 2 Ga at 2.49 Å and 6 Nb (4 at 2.87 and 2 at 2.89 Å) [icosahedron]", "Ga": "6 Fe at 2.49 Å and 6 Nb at 2.86 Å [icosahedron]"}, "lowest_mixture_of_other_formulas": [{"formula": "NbFe5", "space_group": "F-43m", "share_of_atoms": 0.5, "formation_energy_eV_per_atom": -0.019, "structure_is_from": "Alexandria"}, {"formula": "Nb3Ga2", "space_group": "P4/mbm", "share_of_atoms": 0.417, "formation_energy_eV_per_atom": -0.449, "structure_is_from": "the Materials Project"}, {"formula": "Fe", "share_of_atoms": 0.083}], "energy_above_that_mixture_meV_per_atom": 7}, "notes_on_the_results": {"notes": ["The relaxed crystal is itself among the listed phases, one from Alexandria."]}, "run_times": {"relaxation_and_ground_state": ["The learned potential PET-OMat, first guess at the structure, which DFT may not use (12 atoms): 13 s on 4 vCPUs (Intel Xeon).", "r²SCAN single point, 22 runs: from 7 s (12 atoms, 320 k-points, light settings) to 2.1 min (12 atoms, 320 k-points, spin-polarised, light settings) on 4 vCPUs, summing to 15 min.", "r²SCAN relaxation, 3 runs (12 atoms, 320 k-points, spin-polarised): from 32 s (5 steps) to 3.4 min (6 steps) on 4 vCPUs, summing to 4.8 min.", "r²SCAN single point (12 atoms, 320 k-points, spin-polarised, light settings): 38 s on 4 vCPUs (Intel Xeon 6975P-C).", "r²SCAN single point with band energies (12 atoms, 600 k-points, bands at 128 k-points, spin-polarised): 2.1 min on 4 vCPUs (Intel Xeon 6975P-C).", "Together these used 91 vCPU-minutes."]}}